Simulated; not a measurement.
{"formula": "LiNbS2", "space_group": "P6_3/mmc", "property": "infrared spectrum", "method": {"name": "r²SCAN, from the harmonic vibrations at Γ and the Born charges", "program": "dft", "known_error": "In our tests of r²SCAN on 200 measured infrared and Raman lines of 41 crystals, half of the frequencies were within 1.6% and nine in ten within 7%, soft ones worst, but no intensity was compared with a measurement."}, "notes": ["By symmetry, the optical modes are A1g + E1g + 2E2g, seen in Raman spectra alone; 2A2u + 2E1u, seen in infrared spectra alone; and 2B1g + 2B2u + 2E2u, seen in neither.", "Only a few kinds of bond are examined in naming a mode's motion, so it may also stretch others.", "The lines are at their harmonic, transverse frequencies. Stability away from Γ wasn't calculated. Intensities are areas, averaged over directions and for a mole of the formula as it's written. A relative one has the largest as 100, and is null where symmetry forbids the line. Brackets give the direction of the field that is absorbed. Only the main shares of the kinetic energy are given."], "values": {"infrared_active_lines": 4, "strongest_line_cm-1": 337, "its_intensity_km_per_mol": 637, "total_intensity_km_per_mol": 1037, "highest_polar_longitudinal_frequency_cm-1": 458, "lines": [{"frequency_cm-1": 60, "symmetry": "E2g", "relative_intensity": null, "raman_active": true, "kinetic_energy": "Nb 63%, S 37%"}, {"frequency_cm-1": 98, "symmetry": "B1g", "relative_intensity": null, "raman_active": false, "kinetic_energy": "Nb 64%, S 36%"}, {"frequency_cm-1": 204, "symmetry": "E2u", "relative_intensity": null, "raman_active": false, "kinetic_energy": "Li 69%, S 31%"}, {"frequency_cm-1": 230, "symmetry": "E1u (⊥ c)", "relative_intensity": 42, "raman_active": false, "kinetic_energy": "Li 90%", "motion": "stretches Li–S"}, {"frequency_cm-1": 270, "symmetry": "E1g", "relative_intensity": null, "raman_active": true, "kinetic_energy": "S 100%"}, {"frequency_cm-1": 289, "symmetry": "E2u", "relative_intensity": null, "raman_active": false, "kinetic_energy": "S 69%, Li 31%", "motion": "stretches Li–S"}, {"frequency_cm-1": 334, "symmetry": "B2u", "relative_intensity": null, "raman_active": false, "kinetic_energy": "S 78%, Li 22%"}, {"frequency_cm-1": 337, "symmetry": "A2u (∥ c)", "relative_intensity": 100, "raman_active": false, "kinetic_energy": "Li 96%", "motion": "stretches Li–S"}, {"frequency_cm-1": 353, "symmetry": "E2g", "relative_intensity": null, "raman_active": true, "kinetic_energy": "S 63%, Nb 37%", "motion": "stretches Nb–S"}, {"frequency_cm-1": 354, "symmetry": "E1u (⊥ c)", "relative_intensity": 10, "raman_active": false, "kinetic_energy": "S 61%, Nb 34%", "motion": "stretches Nb–S"}, {"frequency_cm-1": 374, "symmetry": "A1g", "relative_intensity": null, "raman_active": true, "kinetic_energy": "S 100%", "motion": "stretches Nb–S"}, {"frequency_cm-1": 402, "symmetry": "A2u (∥ c)", "relative_intensity": 10, "raman_active": false, "kinetic_energy": "S 60%, Nb 40%", "motion": "stretches Nb–S"}, {"frequency_cm-1": 416, "symmetry": "B1g", "relative_intensity": null, "raman_active": false, "kinetic_energy": "S 64%, Nb 36%", "motion": "stretches Nb–S"}, {"frequency_cm-1": 460, "symmetry": "B2u", "relative_intensity": null, "raman_active": false, "kinetic_energy": "Li 78%, S 22%", "motion": "stretches Li–S"}]}, "structure": {"cell": {"a": 3.371, "c": 12.891}, "sites": [["Li", "2a", 0, 0, 0], ["Nb", "2b", 0, 0, 0.25], ["S", "4f", "1/3", "2/3", 0.1281]], "relaxed_in": "r²SCAN", "starting_structure": "a measured one from the Crystallography Open Database"}, "ground_state": {"method": "r²SCAN", "program": "dft", "energy_above_hull_meV_per_atom": 0, "magnetic_order": "none"}, "notes_on_the_results": {"notes": ["The Born charges, as means over directions and each element's atoms, are 1.39 for Li, 0.02 for Nb and −0.71 for S. A line's dipole needn't follow from the mean Born charges, since their principal values run from 1.04 to 2.11 for Li and from −1.15 to −0.49 for S.", "The remaining notes are on the crystal's structure and ground state.", "At its size, the gap in r²SCAN is typically 20 to 40% too narrow, by our tests, and can be under half the real one."]}, "run_times": {"this_property": ["r²SCAN DFPT Γ-point phonons, permittivity and Born charges with their ground state (8 atoms, 192 k-points, further k-points of its own for the field's response): 19 s on 16 vCPUs (AMD EPYC)."]}}